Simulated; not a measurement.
{"material": "amorphous W₇₃Ni₂₇", "nominal_atomic_percent": {"Ni": 27.0, "W": 73.0}, "how_its_cells_were_made": "The learned potential PET-MAD-S 1.6 cooled 6 melts of about 100 atoms (starting temperature 2600 to 2800 K) at 20 to 22 K/ps, with its pressure corrected to DFT's, to 45% of their starting temperature, and then to 300 K in a few ps. VASP, in r²SCAN at one k-point, without spin, then relaxed each glass's atoms and volume at 0 K. So fast a quench leaves more disorder than a real glass has, and the composition may really crystallise or unmix.", "cell": "Number 1 of 5. One cell's values scatter about the glass's.", "atoms_in_the_cell": {"Ni": 27, "W": 73}, "structure": {"method": "A learned potential's quench, relaxed in r²SCAN by VASP.", "cubic_cell_side_angstrom": 11.382, "positions_angstrom": {"Ni": [[6.54, 8.51, 9.43], [0.5, 7.37, 3.25], [10.91, 11.23, 8.42], [6.7, 4.1, 10.56], [2.2, 1.35, 6.83], [5.55, 4.72, 5.41], [2.07, 6.75, 5.11], [5.68, 4.93, 7.77], [7.39, 1.9, 9.72], [6.05, 1.17, 7.78], [4.28, 4.62, 9.68], [0.68, 4.79, 7.36], [5.79, 2.22, 5.04], [2.07, 5.63, 9.3], [5.1, 0.47, 3.54], [2.69, 8.5, 3.67], [7.84, 7.34, 1.71], [3.14, 4.47, 4.78], [4.67, 4.37, 0.74], [9.67, 10.17, 0.72], [0.14, 2.63, 0.92], [6.12, 2.48, 0.97], [3.69, 0.85, 8.6], [9.52, 11.02, 4.01], [8.32, 8.05, 7.76], [7.55, 8.75, 5.36], [5.28, 6.11, 2.24]], "W": [[4.64, 2.24, 10.37], [9.93, 4.23, 6.13], [9.95, 7.26, 5.84], [2.37, 10.75, 4.86], [3.36, 5.46, 7.02], [3.25, 1.91, 4.38], [8.78, 1.1, 7.64], [8.81, 3.0, 0.42], [3.02, 10.92, 10.73], [0.78, 1.22, 3.33], [4.26, 2.92, 6.86], [4.98, 8.54, 2.27], [1.47, 1.51, 10.13], [2.71, 6.06, 2.58], [8.94, 7.91, 10.36], [2.29, 3.3, 8.51], [7.28, 4.63, 1.89], [0.05, 0.2, 5.89], [7.04, 6.71, 4.05], [2.23, 8.44, 9.5], [9.51, 5.93, 3.21], [6.13, 6.55, 11.35], [8.68, 10.37, 9.44], [6.85, 10.09, 7.39], [7.69, 3.86, 4.4], [10.15, 1.17, 10.45], [9.84, 0.88, 1.99], [10.18, 3.42, 3.08], [7.18, 0.18, 5.22], [9.44, 8.59, 3.61], [0.37, 9.93, 2.95], [5.94, 11.15, 9.89], [1.22, 7.14, 7.49], [7.26, 10.12, 2.9], [7.18, 3.15, 7.0], [9.0, 3.73, 8.9], [4.46, 9.73, 8.32], [0.15, 9.82, 10.46], [5.82, 7.41, 6.79], [1.79, 3.57, 2.79], [11.16, 2.28, 7.89], [9.48, 1.83, 5.16], [3.09, 10.57, 2.23], [5.34, 11.37, 1.14], [0.32, 5.37, 1.44], [2.29, 3.99, 11.31], [0.83, 0.12, 0.89], [3.22, 8.53, 6.45], [3.35, 1.86, 1.26], [9.36, 10.11, 6.45], [5.13, 9.46, 4.73], [4.99, 3.58, 3.1], [9.99, 6.11, 8.48], [1.8, 8.42, 1.12], [0.86, 2.91, 5.46], [4.53, 8.9, 11.09], [9.11, 5.52, 0.02], [11.31, 4.03, 10.11], [7.29, 6.09, 9.11], [4.4, 7.02, 8.98], [10.42, 7.86, 1.24], [0.56, 8.85, 5.42], [4.44, 6.76, 4.6], [7.79, 0.51, 0.34], [7.15, 9.31, 0.41], [10.75, 8.72, 8.25], [3.33, 6.49, 0.03], [4.45, 0.17, 6.24], [7.85, 5.72, 6.48], [7.46, 1.67, 2.94], [1.83, 10.54, 7.87], [0.27, 6.89, 10.5], [0.45, 5.24, 4.49]]}}, "density": {"method": "The volume that VASP's r²SCAN gave after the learned potential's quench.", "known_error": "Against 31 measured amorphous metals it was 3% high on average, and its root-mean-square error in a change was 9%.", "g_per_cm3": 16.9}, "resistivity": {"method": "Calculated by the Kubo–Greenwood formula, in r²SCAN without spin, by our plane-wave PAW DFT code, at 500 eV on a shifted 3×3×3 mesh. The formula's delta function is broadened to a half-width of 0.1 eV at 1/e of its height. The conductivity is averaged over the axes. The structure is VASP's relaxed one, with no thermal motion, so the temperature enters only by the Fermi function. Spin–orbit coupling, localisation beyond the cell, and a real sample's impurities, voids and surfaces are left out.", "known_error": "It narrowly missed our bar on 93 measured amorphous metals with under 40% of Mn, Fe and Co. It was about 10% low on average, and the root-mean-square error of the logarithm was 26% (32% among films), against 53% for one constant. By a split made afterwards, the 71 that are based on transition metals give 21% against 28%, with 83% of clearly different pairs in the right order, where our bar is 85%. All ten that measure over 300 µΩ cm came out at 0.4 to 0.7 of that. Only one of the 93 held nitrogen, and none was a boride or phosphide of an early transition metal.", "at_300_k_microohm_cm": 137.0, "at_other_broadenings_microohm_cm": {"0.05 eV": 127.0, "0.2 eV": 136.0, "0.4 eV": 132.0}, "notes_on_the_results": {"cautions": ["Among the checked alloys that were calculated at 100 to 200 µΩ cm, one constant did as well as this method (22%), so a small difference from another such alloy may not be real."]}}, "density_of_states": {"method": "Our sums over the same levels, in r²SCAN without spin, by our plane-wave PAW DFT code, each broadened by exp(−x²/s²) with s = 0.15 eV, and counting both spins.", "known_error": "It wasn't checked against measurements. A measured Sommerfeld coefficient is larger than the bare one, by the electrons' coupling to vibrations and spins.", "at_the_fermi_level_per_ev_and_atom": 0.78}, "run_times": ["r²SCAN ground state and Kubo–Greenwood sums in our DFT code (100 atoms): 307 s on 16 vCPUs (AMD EPYC)."]}